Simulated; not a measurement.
{"material": "amorphous Mg₀.₇Hf₀.₃O₁.₃ on 4H-SiC", "family": "amorphous insulators on GaN and silicon carbide", "design": {"channel": "4H-SiC", "host": "Mg", "guest": "Hf", "share": 0.3, "nitrogen": 0}, "what": "one periodic stack of amorphous Mg₀.₇Hf₀.₃O₁.₃ and 4H-SiC(0001), with two interfaces", "formula": "Hf14Mg33C120H24O73Si120", "method": "Quenched from the melt with the learned potential PET-MAD, and partly relaxed in r²SCAN with the channel's inner planes held. The barriers use this stack's line-up, HSE06 edges for the channel, and dielectric-dependent PBE0 edges for the vibrating glass. The channel is two mirrored halves, whose backs are capped with hydrogen and face each other across a gap.", "check_against_measurements": {"summary": "Barriers for holes were compared with 18 photoemission values from three groups, mostly of simple oxides on GaN. A change of insulator within one group's values was 0.63 eV off, against 1.03 eV for predicting no change, but among the metal oxides alone it was hardly better than predicting no change. Barriers for electrons failed the same check (1.6 eV off, no better than no change), and oxynitrides, the interface's own dipole and the other properties are unchecked.", "properties": {"barrier for holes": {"bar": "missed, with an error in a change of 0.63 eV, where 0.5 was allowed and predicting no change gives 1.03", "least_change_taken_as_resolved": "0.65 eV"}}, "failed": {"barrier for electrons": "an error in a change of 1.63 eV, against a bar of 0.50 and 1.60 for predicting no change"}}, "known_limit": "Against 12 measured cases on GaN and SiC, ten of this method's conduction edges were within about 0.8 eV, as often high as low. MgO's was about 3 eV too low, and that of an oxide of Al and Ti 1.5 eV too high. So a change in the barrier for electrons between insulators was no better than predicting none.", "caveats": ["By our own rule, a cell is partly crystallised if its cations' strongest Bragg peak is over half a perfect crystal's. Glassy ones have 0.15 to 0.4 of it, and some lie between.", "The hybrid's gaps of these glasses can miss those of real films by about 2 eV either way. Silica's is 9.9 eV against a measured 8.9 (Afanas'ev and Stesmans, 2000), and MgO's barriers on GaN are 2.3 eV for holes and 0.1 for electrons, against a measured 1.2 and 2.8 (Supardan and colleagues, 2019)."], "why_null": "On GaN, this method put the conduction edge about 3 eV too low for MgO, and 1.5 eV too high for an oxide of Al and Ti, so it gives no barrier for electrons for insulators like those.", "quench_ps": 14.1, "partly_crystallised": false, "strongest_bragg_peak_of_the_cations": 0.399, "barriers_ev": {"electrons": null, "holes": 2.76}, "r2scan_gap_at_one_k_point_ev": 2.252, "largest_force_left_ev_angstrom": 0.115, "structure_from_learned_potential": {"lattice_angstrom": [[9.228, 5.328, 0.0], [-9.228, 5.328, 0.0], [0.0, 0.0, 45.511]], "sites_fractional": [["Si", 0.001, 0.5003, 0.6026], ["Si", 0.1678, 0.8343, 0.6024], ["Si", 1.0, 0.9998, 0.6019], ["Si", 0.1676, 0.336, 0.6026], ["Si", 0.334, 0.6678, 0.6026], ["Si", 0.3348, 0.1704, 0.6024], ["Si", 0.5005, 0.5023, 0.6029], ["Si", 0.668, 0.836, 0.6015], ["Si", 0.5012, 0.003, 0.6025], ["Si", 0.6655, 0.3337, 0.603], ["Si", 0.8358, 0.6692, 0.6029], ["Si", 0.8349, 0.1684, 0.602], ["C", 0.168, 0.668, 0.5885], ["C", 0.3344, 0.0029, 0.5889], ["C", 0.1675, 0.1684, 0.5888], ["C", 0.3347, 0.5019, 0.5889], ["C", 0.5001, 0.8353, 0.5887], ["C", 0.5008, 0.3363, 0.5888], ["C", 0.6668, 0.6675, 0.5888], ["C", 0.8342, 0.0014, 0.588], ["C", 0.6674, 0.1686, 0.5887], ["C", 0.8327, 0.5, 0.5894], ["C", 0.0017, 0.8343, 0.5882], ["C", 0.001, 0.3341, 0.5882], ["Si", 0.1669, 0.6668, 0.547], ["Si", 0.3333, 0.0004, 0.5471], ["Si", 0.1667, 0.1669, 0.547], ["Si", 0.3335, 0.5003, 0.5471], ["Si", 0.4997, 0.8336, 0.547], ["Si", 0.5001, 0.334, 0.547], ["Si", 0.6664, 0.6665, 0.5471], ["Si", 0.8335, 0.0002, 0.5467], ["Si", 0.6668, 0.1671, 0.547], ["Si", 0.833, 0.4998, 0.5473], ["Si", 0.0003, 0.8333, 0.5469], ["Si", 0.0001, 0.3334, 0.5469], ["C", 0.1667, 0.5, 0.5331], ["C", 0.3333, 0.8333, 0.5331], ["C", 0.1667, 1.0, 0.5331], ["C", 0.3333, 0.3333, 0.5331], ["C", 0.5, 0.6667, 0.5331], ["C", 0.5, 0.1667, 0.5331], ["C", 0.6667, 0.5, 0.5331], ["C", 0.8333, 0.8333, 0.5331], ["C", 0.6667, 1.0, 0.5331], ["C", 0.8333, 0.3333, 0.5331], ["C", 0.0, 0.6667, 0.5331], ["C", 0.0, 0.1667, 0.5331], ["Si", 0.1667, 0.5, 0.4915], ["Si", 0.3333, 0.8333, 0.4915], ["Si", 0.1667, 1.0, 0.4915], ["Si", 0.3333, 0.3333, 0.4915], ["Si", 0.5, 0.6667, 0.4915], ["Si", 0.5, 0.1667, 0.4915], ["Si", 0.6667, 0.5, 0.4915], ["Si", 0.8333, 0.8333, 0.4915], ["Si", 0.6667, 1.0, 0.4915], ["Si", 0.8333, 0.3333, 0.4915], ["Si", 0.0, 0.6667, 0.4915], ["Si", 0.0, 0.1667, 0.4915], ["C", 0.1667, 0.6667, 0.4776], ["C", 0.3333, 0.0, 0.4776], ["C", 0.1667, 0.1667, 0.4776], ["C", 0.3333, 0.5, 0.4776], ["C", 0.5, 0.8333, 0.4776], ["C", 0.5, 0.3333, 0.4776], ["C", 0.6667, 0.6667, 0.4776], ["C", 0.8333, 0.0, 0.4776], ["C", 0.6667, 0.1667, 0.4776], ["C", 0.8333, 0.5, 0.4776], ["C", 0.0, 0.8333, 0.4776], ["C", 0.0, 0.3333, 0.4776], ["Si", 0.1667, 0.6667, 0.4362], ["Si", 0.3333, 0.0, 0.4362], ["Si", 0.1667, 0.1667, 0.4362], ["Si", 0.3333, 0.5, 0.4362], ["Si", 0.5, 0.8333, 0.4362], ["Si", 0.5, 0.3333, 0.4362], ["Si", 0.6667, 0.6667, 0.4362], ["Si", 0.8333, 0.0, 0.4362], ["Si", 0.6667, 0.1667, 0.4362], ["Si", 0.8333, 0.5, 0.4362], ["Si", 0.0, 0.8333, 0.4362], ["Si", 0.0, 0.3333, 0.4362], ["C", 1.0, 0.5, 0.4225], ["C", 0.1667, 0.8333, 0.4225], ["C", 0.0, 0.0, 0.4225], ["C", 0.1667, 0.3333, 0.4225], ["C", 0.3333, 0.6667, 0.4225], ["C", 0.3333, 0.1667, 0.4225], ["C", 0.5, 0.5, 0.4225], ["C", 0.6667, 0.8333, 0.4225], ["C", 0.5, 1.0, 0.4225], ["C", 0.6667, 0.3333, 0.4225], ["C", 0.8333, 0.6667, 0.4225], ["C", 0.8333, 0.1667, 0.4225], ["Si", 1.0, 0.5, 0.3809], ["Si", 0.1667, 0.8333, 0.3809], ["Si", 0.0, 0.0, 0.3809], ["Si", 0.1667, 0.3333, 0.3809], ["Si", 0.3333, 0.6667, 0.3809], ["Si", 0.3333, 0.1667, 0.3809], ["Si", 0.5, 0.5, 0.3809], ["Si", 0.6667, 0.8333, 0.3809], ["Si", 0.5, 1.0, 0.3809], ["Si", 0.6667, 0.3333, 0.3809], ["Si", 0.8333, 0.6667, 0.3809], ["Si", 0.8333, 0.1667, 0.3809], ["C", 0.1667, 0.6667, 0.367], ["C", 0.3333, 0.0, 0.367], ["C", 0.1667, 0.1667, 0.367], ["C", 0.3333, 0.5, 0.367], ["C", 0.5, 0.8333, 0.367], ["C", 0.5, 0.3333, 0.367], ["C", 0.6667, 0.6667, 0.367], ["C", 0.8333, 0.0, 0.367], ["C", 0.6667, 0.1667, 0.367], ["C", 0.8333, 0.5, 0.367], ["C", 0.0, 0.8333, 0.367], ["C", 0.0, 0.3333, 0.367], ["H", 0.1667, 0.6667, 0.3435], ["H", 0.3333, 0.0, 0.3435], ["H", 0.1667, 0.1667, 0.3435], ["H", 0.3333, 0.5, 0.3435], ["H", 0.5, 0.8333, 0.3435], ["H", 0.5, 0.3333, 0.3435], ["H", 0.6667, 0.6667, 0.3435], ["H", 0.8333, 0.0, 0.3435], ["H", 0.6667, 0.1667, 0.3435], ["H", 0.8333, 0.5, 0.3435], ["H", 0.0, 0.8333, 0.3435], ["H", 0.0, 0.3333, 0.3435], ["Si", 0.9978, 0.4996, 0.0012], ["Si", 0.1609, 0.8335, 0.998], ["Si", 0.9968, 0.9956, 0.999], ["Si", 0.1649, 0.3319, 0.0007], ["Si", 0.3314, 0.6688, 0.9987], ["Si", 0.3345, 0.1692, 0.0011], ["Si", 0.4977, 0.4976, 0.9998], ["Si", 0.6625, 0.833, 0.9995], ["Si", 0.498, 0.9997, 0.0005], ["Si", 0.6673, 0.3345, 0.9994], ["Si", 0.8288, 0.664, 0.9995], ["Si", 0.8338, 0.1665, 0.0002], ["C", 0.1663, 0.6691, 0.0127], ["C", 0.3301, 0.999, 0.0132], ["C", 0.1643, 0.1651, 0.0133], ["C", 0.3314, 0.5014, 0.013], ["C", 0.4968, 0.832, 0.0135], ["C", 0.5008, 0.334, 0.0143], ["C", 0.663, 0.6664, 0.0131], ["C", 0.8312, 0.998, 0.0134], ["C", 0.6658, 0.1663, 0.0134], ["C", 0.8318, 0.4999, 0.0142], ["C", 0.9967, 0.8309, 0.0135], ["C", 0.9998, 0.3329, 0.0144], ["Si", 0.167, 0.6677, 0.0549], ["Si", 0.3324, 0.9995, 0.0551], ["Si", 0.1659, 0.1662, 0.0552], ["Si", 0.3331, 0.5007, 0.0551], ["Si", 0.4993, 0.8327, 0.0552], ["Si", 0.5005, 0.3336, 0.0555], ["Si", 0.6662, 0.6668, 0.0549], ["Si", 0.8329, 0.9993, 0.0551], ["Si", 0.6665, 0.1668, 0.0551], ["Si", 0.8329, 0.5, 0.0554], ["Si", 0.9996, 0.8328, 0.055], ["Si", 0.0, 0.333, 0.0556], ["C", 0.1667, 0.5, 0.069], ["C", 0.3333, 0.8333, 0.069], ["C", 0.1667, 1.0, 0.069], ["C", 0.3333, 0.3333, 0.069], ["C", 0.5, 0.6667, 0.069], ["C", 0.5, 0.1667, 0.069], ["C", 0.6667, 0.5, 0.069], ["C", 0.8333, 0.8333, 0.069], ["C", 0.6667, 1.0, 0.069], ["C", 0.8333, 0.3333, 0.069], ["C", 0.0, 0.6667, 0.069], ["C", 0.0, 0.1667, 0.069], ["Si", 0.1667, 0.5, 0.1106], ["Si", 0.3333, 0.8333, 0.1106], ["Si", 0.1667, 1.0, 0.1106], ["Si", 0.3333, 0.3333, 0.1106], ["Si", 0.5, 0.6667, 0.1106], ["Si", 0.5, 0.1667, 0.1106], ["Si", 0.6667, 0.5, 0.1106], ["Si", 0.8333, 0.8333, 0.1106], ["Si", 0.6667, 1.0, 0.1106], ["Si", 0.8333, 0.3333, 0.1106], ["Si", 0.0, 0.6667, 0.1106], ["Si", 0.0, 0.1667, 0.1106], ["C", 0.1667, 0.6667, 0.1245], ["C", 0.3333, 0.0, 0.1245], ["C", 0.1667, 0.1667, 0.1245], ["C", 0.3333, 0.5, 0.1245], ["C", 0.5, 0.8333, 0.1245], ["C", 0.5, 0.3333, 0.1245], ["C", 0.6667, 0.6667, 0.1245], ["C", 0.8333, 0.0, 0.1245], ["C", 0.6667, 0.1667, 0.1245], ["C", 0.8333, 0.5, 0.1245], ["C", 0.0, 0.8333, 0.1245], ["C", 0.0, 0.3333, 0.1245], ["Si", 0.1667, 0.6667, 0.166], ["Si", 0.3333, 0.0, 0.166], ["Si", 0.1667, 0.1667, 0.166], ["Si", 0.3333, 0.5, 0.166], ["Si", 0.5, 0.8333, 0.166], ["Si", 0.5, 0.3333, 0.166], ["Si", 0.6667, 0.6667, 0.166], ["Si", 0.8333, 0.0, 0.166], ["Si", 0.6667, 0.1667, 0.166], ["Si", 0.8333, 0.5, 0.166], ["Si", 0.0, 0.8333, 0.166], ["Si", 0.0, 0.3333, 0.166], ["C", 1.0, 0.5, 0.1797], ["C", 0.1667, 0.8333, 0.1797], ["C", 0.0, 0.0, 0.1797], ["C", 0.1667, 0.3333, 0.1797], ["C", 0.3333, 0.6667, 0.1797], ["C", 0.3333, 0.1667, 0.1797], ["C", 0.5, 0.5, 0.1797], ["C", 0.6667, 0.8333, 0.1797], ["C", 0.5, 1.0, 0.1797], ["C", 0.6667, 0.3333, 0.1797], ["C", 0.8333, 0.6667, 0.1797], ["C", 0.8333, 0.1667, 0.1797], ["Si", 1.0, 0.5, 0.2213], ["Si", 0.1667, 0.8333, 0.2213], ["Si", 0.0, 0.0, 0.2213], ["Si", 0.1667, 0.3333, 0.2213], ["Si", 0.3333, 0.6667, 0.2213], ["Si", 0.3333, 0.1667, 0.2213], ["Si", 0.5, 0.5, 0.2213], ["Si", 0.6667, 0.8333, 0.2213], ["Si", 0.5, 1.0, 0.2213], ["Si", 0.6667, 0.3333, 0.2213], ["Si", 0.8333, 0.6667, 0.2213], ["Si", 0.8333, 0.1667, 0.2213], ["C", 0.1667, 0.6667, 0.2352], ["C", 0.3333, 0.0, 0.2352], ["C", 0.1667, 0.1667, 0.2352], ["C", 0.3333, 0.5, 0.2352], ["C", 0.5, 0.8333, 0.2352], ["C", 0.5, 0.3333, 0.2352], ["C", 0.6667, 0.6667, 0.2352], ["C", 0.8333, 0.0, 0.2352], ["C", 0.6667, 0.1667, 0.2352], ["C", 0.8333, 0.5, 0.2352], ["C", 0.0, 0.8333, 0.2352], ["C", 0.0, 0.3333, 0.2352], ["H", 0.1667, 0.6667, 0.2587], ["H", 0.3333, 0.0, 0.2587], ["H", 0.1667, 0.1667, 0.2587], ["H", 0.3333, 0.5, 0.2587], ["H", 0.5, 0.8333, 0.2587], ["H", 0.5, 0.3333, 0.2587], ["H", 0.6667, 0.6667, 0.2587], ["H", 0.8333, 0.0, 0.2587], ["H", 0.6667, 0.1667, 0.2587], ["H", 0.8333, 0.5, 0.2587], ["H", 0.0, 0.8333, 0.2587], ["H", 0.0, 0.3333, 0.2587], ["O", 0.8349, 0.1683, 0.6381], ["Mg", 0.191, 0.9706, 0.8202], ["O", 0.7869, 0.6726, 0.7943], ["Mg", 0.9965, 0.8312, 0.6644], ["O", 0.2166, 0.1562, 0.8055], ["O", 0.0301, 0.574, 0.7376], ["Mg", 0.0014, 0.3385, 0.663], ["Mg", 0.9079, 0.7756, 0.8731], ["O", 0.6469, 0.3202, 0.6395], ["Mg", 0.8347, 0.0051, 0.6622], ["Mg", 0.6793, 0.1707, 0.6642], ["O", 0.8198, 0.6583, 0.9639], ["Hf", 0.5555, 0.8929, 0.7222], ["Hf", 0.6818, 0.4756, 0.7741], ["O", 0.3311, 0.6742, 0.9605], ["Mg", 0.1545, 0.1694, 0.6599], ["O", 0.6568, 0.0337, 0.8563], ["Hf", 0.345, 0.3274, 0.9345], ["Mg", 0.3538, 0.7753, 0.7934], ["Mg", 0.9895, 0.4954, 0.8188], ["O", 0.3392, 0.1782, 0.6391], ["O", 0.5235, 0.4361, 0.9107], ["O", 0.9439, 0.2471, 0.7492], ["Hf", 0.5041, 0.8508, 0.9335], ["O", 0.5761, 0.5517, 0.7504], ["Mg", 0.0715, 0.0724, 0.8852], ["O", 0.9308, 0.1056, 0.8652], ["O", 0.7055, 0.14, 0.8026], ["O", 0.6693, 0.8401, 0.6377], ["Mg", 0.9655, 0.8032, 0.9388], ["O", 0.6836, 0.524, 0.6904], ["Mg", 0.0905, 0.4876, 0.7687], ["O", 0.9856, 0.3943, 0.9132], ["Hf", 0.8655, 0.5037, 0.7053], ["O", 0.4618, 0.1522, 0.8576], ["O", 0.839, 0.6816, 0.6383], ["O", 0.7582, 0.8017, 0.8476], ["O", 0.0304, 0.3232, 0.8067], ["O", 0.3388, 0.176, 0.9649], ["O", 0.7243, 0.3858, 0.7387], ["O", 0.8919, 0.9103, 0.9059], ["O", 0.3599, 0.7411, 0.7471], ["O", 0.4901, 0.481, 0.9642], ["O", 0.6785, 0.3427, 0.9638], ["O", 0.8824, 0.37, 0.8506], ["Mg", 0.3276, 0.0099, 0.9448], ["Mg", 0.4195, 0.5859, 0.7619], ["Hf", 0.8658, 0.1895, 0.8332], ["O", 0.9982, 1.0, 0.6379], ["Mg", 0.9073, 0.0083, 0.7186], ["O", 0.9867, 0.9822, 0.9633], ["Mg", 0.4284, 0.0759, 0.7699], ["O", 0.0105, 0.4992, 0.6379], ["Hf", 0.5165, 0.3504, 0.669], ["O", 0.0407, 0.6993, 0.6901], ["O", 0.1718, 0.3397, 0.6387], ["O", 0.885, 0.6344, 0.9025], ["O", 0.4029, 0.9519, 0.9094], ["O", 0.2694, 0.9653, 0.7409], ["O", 0.5807, 0.064, 0.7471], ["O", 0.8958, 0.0283, 0.7996], ["Hf", 0.0872, 0.2017, 0.7805], ["Mg", 0.8377, 0.0046, 0.9437], ["O", 0.3497, 0.8399, 0.6903], ["O", 0.5207, 0.6962, 0.6917], ["Mg", 0.8063, 0.2973, 0.9397], ["O", 0.7134, 0.873, 0.7406], ["O", 0.6926, 0.02, 0.916], ["O", 0.8433, 0.1695, 0.9645], ["O", 0.3388, 0.6695, 0.6391], ["Hf", 0.2027, 0.7621, 0.7231], ["O", 0.3274, 0.3219, 0.6914], ["Mg", 0.298, 0.016, 0.8821], ["O", 0.1547, 0.8425, 0.9616], ["Mg", 0.4591, 0.5452, 0.8836], ["O", 0.1678, 0.0065, 0.6842], ["O", 0.4857, 0.9884, 0.9644], ["O", 0.5029, 0.5042, 0.6404], ["Mg", 0.5965, 0.1096, 0.8909], ["O", 0.1714, 0.8344, 0.6386], ["O", 0.4824, 0.4376, 0.8512], ["Hf", 0.7318, 0.8161, 0.8031], ["O", 0.5399, 0.751, 0.8977], ["O", 0.8375, 0.8405, 0.6895], ["O", 0.4665, 0.1704, 0.6918], ["O", 0.6923, 0.3098, 0.9033], ["O", 0.1752, 0.3371, 0.9633], ["Mg", 0.1178, 0.33, 0.7174], ["O", 0.6521, 0.8436, 0.9629], ["Mg", 0.1635, 0.6562, 0.661], ["Mg", 0.8832, 0.4565, 0.8882], ["Mg", 0.5589, 0.3455, 0.8774], ["O", 0.108, 0.1195, 0.7403], ["O", 0.6626, 0.0011, 0.6867], ["Mg", 0.671, 0.6881, 0.7172], ["O", 0.3613, 0.9581, 0.8055], ["Mg", 0.6922, 0.5, 0.9368], ["O", 0.5229, 0.2815, 0.7884], ["O", 0.2842, 0.4544, 0.911], ["O", 0.8374, 0.334, 0.6867], ["O", 0.522, 0.7398, 0.7959], ["O", 0.8457, 0.4289, 0.7874], ["Mg", 0.4094, 0.2871, 0.8228], ["O", 0.5022, 0.0052, 0.6389], ["O", 0.2506, 0.137, 0.9088], ["O", 0.0017, 0.4911, 0.9656], ["O", 0.1109, 0.9295, 0.8606], ["O", 0.1607, 0.6326, 0.8003], ["O", 0.0008, 0.1672, 0.6878], ["Hf", 0.7665, 0.2397, 0.7631], ["Mg", 0.5044, 0.8365, 0.6606], ["Mg", 0.3393, 0.5196, 0.6698], ["O", 0.2242, 0.4083, 0.7598], ["Hf", 0.7331, 0.9212, 0.8795], ["O", 0.1642, 0.4956, 0.6897], ["Mg", 0.3353, 0.9971, 0.6618], ["Hf", 0.1501, 0.4816, 0.9385], ["Mg", 0.6846, 0.688, 0.6606], ["Mg", 0.5378, 0.0738, 0.8281], ["Hf", 0.2741, 0.1278, 0.7154]]}, "structure_after_r2scan": {"lattice_angstrom": [[9.228, 5.328, 0.0], [-9.228, 5.328, 0.0], [0.0, 0.0, 45.511]], "sites_fractional": [["Si", 0.0006, 0.4989, 0.6026], ["Si", 0.167, 0.8324, 0.6021], ["Si", 0.9998, 0.9985, 0.6017], ["Si", 0.1673, 0.3345, 0.6026], ["Si", 0.3338, 0.666, 0.6024], ["Si", 0.3343, 0.1686, 0.6023], ["Si", 0.5003, 0.5006, 0.6027], ["Si", 0.6679, 0.8342, 0.6014], ["Si", 0.5009, 0.001, 0.6022], ["Si", 0.6653, 0.3319, 0.6028], ["Si", 0.8355, 0.6678, 0.6027], ["Si", 0.8344, 0.167, 0.6019], ["C", 0.1677, 0.6665, 0.5885], ["C", 0.3341, 0.0012, 0.5889], ["C", 0.1673, 0.1672, 0.5887], ["C", 0.3345, 0.5003, 0.5888], ["C", 0.5001, 0.8337, 0.5886], ["C", 0.5006, 0.3348, 0.5888], ["C", 0.6667, 0.6661, 0.5888], ["C", 0.834, 0.0002, 0.5881], ["C", 0.6672, 0.1671, 0.5887], ["C", 0.8327, 0.4989, 0.5894], ["C", 0.0014, 0.8332, 0.5882], ["C", 0.0007, 0.3329, 0.5883], ["Si", 0.1668, 0.6666, 0.547], ["Si", 0.3333, 0.0002, 0.5471], ["Si", 0.1667, 0.1667, 0.5471], ["Si", 0.3335, 0.5, 0.5471], ["Si", 0.4997, 0.8333, 0.547], ["Si", 0.5001, 0.3338, 0.547], ["Si", 0.6664, 0.6662, 0.5471], ["Si", 0.8335, 0.0001, 0.5468], ["Si", 0.6668, 0.1669, 0.547], ["Si", 0.833, 0.4995, 0.5474], ["Si", 0.0003, 0.8331, 0.5469], ["Si", 0.0001, 0.3331, 0.547], ["C", 0.1667, 0.5, 0.5331], ["C", 0.3333, 0.8333, 0.5331], ["C", 0.1667, 1.0, 0.5331], ["C", 0.3333, 0.3333, 0.5331], ["C", 0.5, 0.6667, 0.5331], ["C", 0.5, 0.1667, 0.5331], ["C", 0.6667, 0.5, 0.5331], ["C", 0.8333, 0.8333, 0.5331], ["C", 0.6667, 1.0, 0.5331], ["C", 0.8333, 0.3333, 0.5331], ["C", 0.0, 0.6667, 0.5331], ["C", 0.0, 0.1667, 0.5331], ["Si", 0.1667, 0.5, 0.4915], ["Si", 0.3333, 0.8333, 0.4915], ["Si", 0.1667, 1.0, 0.4915], ["Si", 0.3333, 0.3333, 0.4915], ["Si", 0.5, 0.6667, 0.4915], ["Si", 0.5, 0.1667, 0.4915], ["Si", 0.6667, 0.5, 0.4915], ["Si", 0.8333, 0.8333, 0.4915], ["Si", 0.6667, 1.0, 0.4915], ["Si", 0.8333, 0.3333, 0.4915], ["Si", 0.0, 0.6667, 0.4915], ["Si", 0.0, 0.1667, 0.4915], ["C", 0.1667, 0.6667, 0.4776], ["C", 0.3333, 0.0, 0.4776], ["C", 0.1667, 0.1667, 0.4776], ["C", 0.3333, 0.5, 0.4776], ["C", 0.5, 0.8333, 0.4776], ["C", 0.5, 0.3333, 0.4776], ["C", 0.6667, 0.6667, 0.4776], ["C", 0.8333, 0.0, 0.4776], ["C", 0.6667, 0.1667, 0.4776], ["C", 0.8333, 0.5, 0.4776], ["C", 0.0, 0.8333, 0.4776], ["C", 0.0, 0.3333, 0.4776], ["Si", 0.1667, 0.6667, 0.4362], ["Si", 0.3333, 0.0, 0.4362], ["Si", 0.1667, 0.1667, 0.4362], ["Si", 0.3333, 0.5, 0.4362], ["Si", 0.5, 0.8333, 0.4362], ["Si", 0.5, 0.3333, 0.4362], ["Si", 0.6667, 0.6667, 0.4362], ["Si", 0.8333, 0.0, 0.4362], ["Si", 0.6667, 0.1667, 0.4362], ["Si", 0.8333, 0.5, 0.4362], ["Si", 0.0, 0.8333, 0.4362], ["Si", 0.0, 0.3333, 0.4362], ["C", 1.0, 0.5, 0.4225], ["C", 0.1667, 0.8333, 0.4225], ["C", 0.0, 0.0, 0.4225], ["C", 0.1667, 0.3333, 0.4225], ["C", 0.3333, 0.6667, 0.4225], ["C", 0.3333, 0.1667, 0.4225], ["C", 0.5, 0.5, 0.4225], ["C", 0.6667, 0.8333, 0.4225], ["C", 0.5, 1.0, 0.4225], ["C", 0.6667, 0.3333, 0.4225], ["C", 0.8333, 0.6667, 0.4225], ["C", 0.8333, 0.1667, 0.4225], ["Si", 1.0, 0.5, 0.3809], ["Si", 0.1667, 0.8333, 0.3809], ["Si", 0.0, 0.0, 0.3809], ["Si", 0.1667, 0.3333, 0.3809], ["Si", 0.3333, 0.6667, 0.3809], ["Si", 0.3333, 0.1667, 0.3809], ["Si", 0.5, 0.5, 0.3809], ["Si", 0.6667, 0.8333, 0.3809], ["Si", 0.5, 1.0, 0.3809], ["Si", 0.6667, 0.3333, 0.3809], ["Si", 0.8333, 0.6667, 0.3809], ["Si", 0.8333, 0.1667, 0.3809], ["C", 0.1667, 0.6667, 0.367], ["C", 0.3333, 0.0, 0.367], ["C", 0.1667, 0.1667, 0.367], ["C", 0.3333, 0.5, 0.367], ["C", 0.5, 0.8333, 0.367], ["C", 0.5, 0.3333, 0.367], ["C", 0.6667, 0.6667, 0.367], ["C", 0.8333, 0.0, 0.367], ["C", 0.6667, 0.1667, 0.367], ["C", 0.8333, 0.5, 0.367], ["C", 0.0, 0.8333, 0.367], ["C", 0.0, 0.3333, 0.367], ["H", 0.1667, 0.6667, 0.3435], ["H", 0.3333, 0.0, 0.3435], ["H", 0.1667, 0.1667, 0.3435], ["H", 0.3333, 0.5, 0.3435], ["H", 0.5, 0.8333, 0.3435], ["H", 0.5, 0.3333, 0.3435], ["H", 0.6667, 0.6667, 0.3435], ["H", 0.8333, 0.0, 0.3435], ["H", 0.6667, 0.1667, 0.3435], ["H", 0.8333, 0.5, 0.3435], ["H", 0.0, 0.8333, 0.3435], ["H", 0.0, 0.3333, 0.3435], ["Si", 0.0001, 0.5007, 0.0009], ["Si", 0.1629, 0.8342, 0.9984], ["Si", 0.9977, 0.9973, 0.9999], ["Si", 0.1652, 0.3307, 0.001], ["Si", 0.3313, 0.6668, 0.9987], ["Si", 0.3356, 0.1685, 0.0012], ["Si", 0.4974, 0.4965, 0.9998], ["Si", 0.6632, 0.832, 0.9998], ["Si", 0.4993, 0.999, 0.0001], ["Si", 0.6689, 0.3348, 0.9988], ["Si", 0.8299, 0.6639, 0.9992], ["Si", 0.8338, 0.1663, 0.0006], ["C", 0.1675, 0.6696, 0.0129], ["C", 0.332, 0.999, 0.0133], ["C", 0.1658, 0.1651, 0.0137], ["C", 0.3315, 0.5004, 0.0131], ["C", 0.4973, 0.8313, 0.0134], ["C", 0.502, 0.3337, 0.0141], ["C", 0.6638, 0.6654, 0.0129], ["C", 0.8314, 0.998, 0.0138], ["C", 0.6659, 0.1663, 0.0132], ["C", 0.8332, 0.5002, 0.0138], ["C", 0.9974, 0.8311, 0.0134], ["C", 0.0002, 0.3329, 0.0143], ["Si", 0.1672, 0.6677, 0.0549], ["Si", 0.3329, 0.9995, 0.0551], ["Si", 0.1662, 0.1662, 0.0553], ["Si", 0.333, 0.5005, 0.055], ["Si", 0.4991, 0.8325, 0.0552], ["Si", 0.5009, 0.3335, 0.0553], ["Si", 0.6662, 0.6664, 0.0549], ["Si", 0.8328, 0.9992, 0.0552], ["Si", 0.6662, 0.1668, 0.055], ["Si", 0.8331, 0.5001, 0.0551], ["Si", 0.9995, 0.8325, 0.055], ["Si", 0.0001, 0.3331, 0.0555], ["C", 0.1667, 0.5, 0.069], ["C", 0.3333, 0.8333, 0.069], ["C", 0.1667, 1.0, 0.069], ["C", 0.3333, 0.3333, 0.069], ["C", 0.5, 0.6667, 0.069], ["C", 0.5, 0.1667, 0.069], ["C", 0.6667, 0.5, 0.069], ["C", 0.8333, 0.8333, 0.069], ["C", 0.6667, 1.0, 0.069], ["C", 0.8333, 0.3333, 0.069], ["C", 0.0, 0.6667, 0.069], ["C", 0.0, 0.1667, 0.069], ["Si", 0.1667, 0.5, 0.1106], ["Si", 0.3333, 0.8333, 0.1106], ["Si", 0.1667, 1.0, 0.1106], ["Si", 0.3333, 0.3333, 0.1106], ["Si", 0.5, 0.6667, 0.1106], ["Si", 0.5, 0.1667, 0.1106], ["Si", 0.6667, 0.5, 0.1106], ["Si", 0.8333, 0.8333, 0.1106], ["Si", 0.6667, 1.0, 0.1106], ["Si", 0.8333, 0.3333, 0.1106], ["Si", 0.0, 0.6667, 0.1106], ["Si", 0.0, 0.1667, 0.1106], ["C", 0.1667, 0.6667, 0.1245], ["C", 0.3333, 0.0, 0.1245], ["C", 0.1667, 0.1667, 0.1245], ["C", 0.3333, 0.5, 0.1245], ["C", 0.5, 0.8333, 0.1245], ["C", 0.5, 0.3333, 0.1245], ["C", 0.6667, 0.6667, 0.1245], ["C", 0.8333, 0.0, 0.1245], ["C", 0.6667, 0.1667, 0.1245], ["C", 0.8333, 0.5, 0.1245], ["C", 0.0, 0.8333, 0.1245], ["C", 0.0, 0.3333, 0.1245], ["Si", 0.1667, 0.6667, 0.166], ["Si", 0.3333, 0.0, 0.166], ["Si", 0.1667, 0.1667, 0.166], ["Si", 0.3333, 0.5, 0.166], ["Si", 0.5, 0.8333, 0.166], ["Si", 0.5, 0.3333, 0.166], ["Si", 0.6667, 0.6667, 0.166], ["Si", 0.8333, 0.0, 0.166], ["Si", 0.6667, 0.1667, 0.166], ["Si", 0.8333, 0.5, 0.166], ["Si", 0.0, 0.8333, 0.166], ["Si", 0.0, 0.3333, 0.166], ["C", 1.0, 0.5, 0.1797], ["C", 0.1667, 0.8333, 0.1797], ["C", 0.0, 0.0, 0.1797], ["C", 0.1667, 0.3333, 0.1797], ["C", 0.3333, 0.6667, 0.1797], ["C", 0.3333, 0.1667, 0.1797], ["C", 0.5, 0.5, 0.1797], ["C", 0.6667, 0.8333, 0.1797], ["C", 0.5, 1.0, 0.1797], ["C", 0.6667, 0.3333, 0.1797], ["C", 0.8333, 0.6667, 0.1797], ["C", 0.8333, 0.1667, 0.1797], ["Si", 1.0, 0.5, 0.2213], ["Si", 0.1667, 0.8333, 0.2213], ["Si", 0.0, 0.0, 0.2213], ["Si", 0.1667, 0.3333, 0.2213], ["Si", 0.3333, 0.6667, 0.2213], ["Si", 0.3333, 0.1667, 0.2213], ["Si", 0.5, 0.5, 0.2213], ["Si", 0.6667, 0.8333, 0.2213], ["Si", 0.5, 1.0, 0.2213], ["Si", 0.6667, 0.3333, 0.2213], ["Si", 0.8333, 0.6667, 0.2213], ["Si", 0.8333, 0.1667, 0.2213], ["C", 0.1667, 0.6667, 0.2352], ["C", 0.3333, 0.0, 0.2352], ["C", 0.1667, 0.1667, 0.2352], ["C", 0.3333, 0.5, 0.2352], ["C", 0.5, 0.8333, 0.2352], ["C", 0.5, 0.3333, 0.2352], ["C", 0.6667, 0.6667, 0.2352], ["C", 0.8333, 0.0, 0.2352], ["C", 0.6667, 0.1667, 0.2352], ["C", 0.8333, 0.5, 0.2352], ["C", 0.0, 0.8333, 0.2352], ["C", 0.0, 0.3333, 0.2352], ["H", 0.1667, 0.6667, 0.2587], ["H", 0.3333, 0.0, 0.2587], ["H", 0.1667, 0.1667, 0.2587], ["H", 0.3333, 0.5, 0.2587], ["H", 0.5, 0.8333, 0.2587], ["H", 0.5, 0.3333, 0.2587], ["H", 0.6667, 0.6667, 0.2587], ["H", 0.8333, 0.0, 0.2587], ["H", 0.6667, 0.1667, 0.2587], ["H", 0.8333, 0.5, 0.2587], ["H", 0.0, 0.8333, 0.2587], ["H", 0.0, 0.3333, 0.2587], ["O", 0.8334, 0.1655, 0.6381], ["Mg", 0.1884, 0.9529, 0.82], ["O", 0.7884, 0.6642, 0.7944], ["Mg", 0.9958, 0.8264, 0.6641], ["O", 0.2148, 0.1391, 0.8051], ["O", 0.0289, 0.5659, 0.738], ["Mg", 0.9996, 0.3346, 0.6627], ["Mg", 0.9035, 0.7563, 0.8738], ["O", 0.6451, 0.3163, 0.6393], ["Mg", 0.8344, 0.0017, 0.6618], ["Mg", 0.6758, 0.165, 0.6641], ["O", 0.8248, 0.6616, 0.9633], ["Hf", 0.5553, 0.8841, 0.7217], ["Hf", 0.6812, 0.465, 0.7745], ["O", 0.3315, 0.6683, 0.9605], ["Mg", 0.1546, 0.1661, 0.6599], ["O", 0.6543, 0.0121, 0.8553], ["Hf", 0.3479, 0.3249, 0.9354], ["Mg", 0.3525, 0.7608, 0.7932], ["Mg", 0.9877, 0.4802, 0.8192], ["O", 0.3379, 0.1748, 0.6389], ["O", 0.5249, 0.4276, 0.9112], ["O", 0.9423, 0.2378, 0.7497], ["Hf", 0.5006, 0.8379, 0.9343], ["O", 0.579, 0.5435, 0.7503], ["Mg", 0.0728, 0.0585, 0.8854], ["O", 0.9301, 0.0917, 0.8661], ["O", 0.7063, 0.1281, 0.8023], ["O", 0.6686, 0.8363, 0.6376], ["Mg", 0.976, 0.8221, 0.9424], ["O", 0.6833, 0.5179, 0.6903], ["Mg", 0.0868, 0.4751, 0.7688], ["O", 0.9718, 0.3688, 0.9145], ["Hf", 0.8643, 0.4976, 0.7054], ["O", 0.4562, 0.1332, 0.8568], ["O", 0.8379, 0.6787, 0.6381], ["O", 0.7551, 0.7862, 0.8485], ["O", 0.0324, 0.3102, 0.8072], ["O", 0.3403, 0.1729, 0.965], ["O", 0.7242, 0.3788, 0.739], ["O", 0.8954, 0.8957, 0.9066], ["O", 0.3607, 0.7316, 0.7468], ["O", 0.4863, 0.4793, 0.9643], ["O", 0.6806, 0.3422, 0.963], ["O", 0.8792, 0.3505, 0.8502], ["Mg", 0.3318, 0.0092, 0.944], ["Mg", 0.4195, 0.5742, 0.7616], ["Hf", 0.8663, 0.1721, 0.8331], ["O", 0.998, 0.9979, 0.6378], ["Mg", 0.9086, 0.0025, 0.7182], ["O", 0.9884, 0.9889, 0.9641], ["Mg", 0.4248, 0.0632, 0.7696], ["O", 0.0102, 0.4968, 0.6379], ["Hf", 0.5149, 0.3456, 0.6687], ["O", 0.0388, 0.6932, 0.6904], ["O", 0.1715, 0.3371, 0.6387], ["O", 0.8601, 0.598, 0.8995], ["O", 0.3981, 0.933, 0.909], ["O", 0.2668, 0.9546, 0.7403], ["O", 0.5789, 0.0559, 0.7467], ["O", 0.896, 0.0157, 0.8002], ["Hf", 0.0878, 0.1902, 0.7805], ["Mg", 0.8355, 0.0031, 0.9446], ["O", 0.3466, 0.8316, 0.6896], ["O", 0.5203, 0.6905, 0.6917], ["Mg", 0.7811, 0.266, 0.9384], ["O", 0.714, 0.8676, 0.7402], ["O", 0.6923, 0.0107, 0.916], ["O", 0.8407, 0.1655, 0.965], ["O", 0.3379, 0.6661, 0.6388], ["Hf", 0.2021, 0.7508, 0.7227], ["O", 0.3253, 0.3152, 0.6913], ["Mg", 0.2944, 0.998, 0.882], ["O", 0.1584, 0.8469, 0.962], ["Mg", 0.4574, 0.5329, 0.8839], ["O", 0.1667, 0.0018, 0.684], ["O", 0.489, 0.987, 0.9638], ["O", 0.502, 0.5004, 0.6402], ["Mg", 0.5879, 0.0851, 0.8893], ["O", 0.1697, 0.831, 0.6384], ["O", 0.4752, 0.4187, 0.8518], ["Hf", 0.7303, 0.8036, 0.8043], ["O", 0.5399, 0.7397, 0.8985], ["O", 0.8378, 0.8354, 0.6892], ["O", 0.4662, 0.1642, 0.6911], ["O", 0.678, 0.2805, 0.9023], ["O", 0.1724, 0.3308, 0.9636], ["Mg", 0.1179, 0.3233, 0.7172], ["O", 0.6538, 0.8405, 0.9632], ["Mg", 0.1632, 0.6538, 0.6606], ["Mg", 0.8697, 0.4262, 0.8878], ["Mg", 0.5488, 0.3258, 0.8785], ["O", 0.1081, 0.1117, 0.7399], ["O", 0.6608, 0.9955, 0.6866], ["Mg", 0.6733, 0.6824, 0.7172], ["O", 0.3601, 0.9438, 0.805], ["Mg", 0.7061, 0.5042, 0.9351], ["O", 0.5219, 0.2701, 0.7884], ["O", 0.2798, 0.4433, 0.9108], ["O", 0.8353, 0.3286, 0.6867], ["O", 0.521, 0.725, 0.7962], ["O", 0.8446, 0.4171, 0.7877], ["Mg", 0.4065, 0.2693, 0.8232], ["O", 0.501, 0.0012, 0.6387], ["O", 0.2563, 0.1254, 0.9088], ["O", 0.0115, 0.4985, 0.9655], ["O", 0.1078, 0.9116, 0.8606], ["O", 0.159, 0.6188, 0.8008], ["O", 0.9996, 0.163, 0.6876], ["Hf", 0.764, 0.2288, 0.763], ["Mg", 0.5033, 0.8321, 0.6602], ["Mg", 0.336, 0.5132, 0.6689], ["O", 0.2239, 0.3977, 0.7599], ["Hf", 0.7339, 0.908, 0.8806], ["O", 0.1633, 0.4922, 0.69], ["Mg", 0.3339, 0.9926, 0.6612], ["Hf", 0.1414, 0.4678, 0.9382], ["Mg", 0.6838, 0.6835, 0.6606], ["Mg", 0.5377, 0.0589, 0.8274], ["Hf", 0.2751, 0.1204, 0.7151]]}, "definitions": "The barrier for holes is the channel's valence edge less the insulator's, and that for electrons is the insulator's conduction edge less the channel's. By our own rule, the glass's valence edge passes over one filled level for every 20 anions, which in oxides usually puts it 0.2 to 0.7 eV under the highest, and with nitrogen can put it further. Its conduction edge passes over up to as many empty levels that are spread over fewer than ten atoms.", "run_times": ["r²SCAN and HSE06 on the channel's crystal (8 atoms): 8 s on 16 vCPUs (Intel Xeon).", "melt, quench and vibrations of the glass with PET-MAD, 6 runs (115 atoms): 2,476 to 5,601 s each on 4 vCPUs (AMD EPYC).", "r²SCAN relaxation of the glass in the DFT code, 6 runs (115 atoms): 113 to 581 s each on 16 vCPUs (AMD EPYC, Intel Xeon).", "levels of the glass in the DFT code, once with HSE06 and twice with dielectric-dependent PBE0, 6 runs (115 atoms): 352 to 670 s each on 16 vCPUs (AMD EPYC, Intel Xeon).", "melt and quench of the insulator on the channel with PET-MAD, 10 runs (288 atoms): 747 to 1,734 s each on 16 vCPUs (AMD EPYC, Intel Xeon).", "r²SCAN relaxation of the stack in the DFT code, 10 runs (384 atoms): 267 to 905 s each on 16 vCPUs (Intel Xeon)."]}